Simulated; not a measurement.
{"series": "Ions by the loss of NtBu from W(NtBu)2(NMe2)ₙ, in the gas", "what_changes": "the number of NMe2 ligands, n", "about": "These values are gathered from the members' own records, and the series may have further members that aren't given here. A pair of members is compared in the methods that have both. The methods disagree on it if two put it in opposite orders, each by more than any stated margin, and it's otherwise too close to tell if one is within that margin. Signs are counted likewise. A percentage is null where the mean size is within the margin. Agreement between methods doesn't show that they're right.", "quantities": [{"quantity": "the threshold at 0 K of dissociative attachment, with the electron on what is lost, in eV", "methods_and_checks": ["A threshold is the least energy that an electron has to bring for the parts at rest, with no barrier or resonance calculated, and a negative one means that the step gives out energy. Single points in PySCF, in a triple-zeta basis with diffuse functions (quadruple zeta for CCSD(T)), on ωB97X-D3(BJ) structures, with a shared spin–orbit shift and, unless the value is vertical, zero-point energy. A member may never have been made. Each ion has the lowest form that any start reached. Other isomers weren't searched for, and may lie lower. Thresholds of attachment aren't checked against measurements."], "members": [{"member": "e⁻ + W(NtBu)2 → W(NtBu) + NtBu⁻", "note": "In ωB97M-V, W(NtBu)2 is a mixture of spins (⟨S²⟩ is 0.27, against 0.00 for a pure singlet), and no energy is corrected for that. In the reference determinant of B2GP-PLYP-D3(BJ), W(NtBu) is a mixture of spins (⟨S²⟩ is 2.31, against 2.00 for a pure triplet), which makes B2GP-PLYP-D3(BJ) less sure.", "ωB97M-V": 4.92, "PBE0-D3(BJ)": 5.12, "r²SCAN-D4": 5.23, "B2GP-PLYP-D3(BJ)": 5.47}, {"member": "e⁻ + W(NtBu)2(NMe2) → W(NtBu)(NMe2) + NtBu⁻", "note": "The doublet of W(NtBu)(NMe2) lies too close to its quartet to be sure of its spin.", "ωB97M-V": 5.49, "PBE0-D3(BJ)": 5.45, "r²SCAN-D4": 5.44, "B2GP-PLYP-D3(BJ)": 5.98}, {"member": "e⁻ + W(NtBu)2(NMe2)2 → W(NtBu)(NMe2)2 + NtBu⁻", "ωB97M-V": 5.02, "PBE0-D3(BJ)": 5.21, "r²SCAN-D4": 5.13, "B2GP-PLYP-D3(BJ)": 5.47}], "agreement": {"margin": 0.05, "all methods": {"on_each_member's_sign": {"agree": 3, "disagree": 0}, "on_each_pair's_order": {"agree": 2, "disagree": 1}}, "PBE0-D3(BJ) against ωB97M-V": {"on_each_member's_sign": {"agree": 3, "disagree": 0}, "on_each_pair's_order": {"agree": 3, "disagree": 0}, "mean_difference": 0.117, "mean_absolute_difference_as_percent_of_the_mean_size": 2.8, "mean_absolute_difference_in_changes_between_members_as_percent_of_their_mean_size": 42.1}, "r²SCAN-D4 against ωB97M-V": {"on_each_member's_sign": {"agree": 3, "disagree": 0}, "on_each_pair's_order": {"agree": 2, "disagree": 1}, "mean_difference": 0.123, "mean_absolute_difference_as_percent_of_the_mean_size": 3.0, "mean_absolute_difference_in_changes_between_members_as_percent_of_their_mean_size": 63.2}, "B2GP-PLYP-D3(BJ) against ωB97M-V": {"on_each_member's_sign": {"agree": 3, "disagree": 0}, "on_each_pair's_order": {"agree": 2, "disagree": 0, "too_close_to_tell": 1}, "mean_difference": 0.497, "mean_absolute_difference_as_percent_of_the_mean_size": 9.7, "mean_absolute_difference_in_changes_between_members_as_percent_of_their_mean_size": 17.5}}}, {"quantity": "the threshold at 0 K of dissociative ionisation, in eV", "methods_and_checks": ["A threshold is the least energy that an electron has to bring for the parts at rest, with no barrier or resonance calculated, and a negative one means that the step gives out energy. Single points in PySCF, in a triple-zeta basis with diffuse functions (quadruple zeta for CCSD(T)), on ωB97X-D3(BJ) structures, with a shared spin–orbit shift and, unless the value is vertical, zero-point energy. A member may never have been made. Each ion has the lowest form that any start reached. Other isomers weren't searched for, and may lie lower. The check that follows covers only the members that are marked as within it. On 16 measured thresholds of dissociative ionisation (of halomethanes, three hydrides and three carbonyls), ωB97M-V is off by a mean of 0.25 eV (2.1%), which passes the limit of 3% that was set beforehand, as do its trends."], "members": [{"member": "e⁻ + W(NtBu)2 → W(NtBu)⁺ + NtBu + 2 e⁻", "note": "In ωB97M-V, W(NtBu)2 is a mixture of spins (⟨S²⟩ is 0.27, against 0.00 for a pure singlet), and no energy is corrected for that.", "ωB97M-V": 11.93, "PBE0-D3(BJ)": 11.68, "r²SCAN-D4": 11.74, "B2GP-PLYP-D3(BJ)": 12.32}, {"member": "e⁻ + W(NtBu)2(NMe2) → W(NtBu)(NMe2)⁺ + NtBu + 2 e⁻", "note": "The triplet of W(NtBu)(NMe2)⁺ lies too close to its singlet to be sure of its spin. In ωB97M-V, W(NtBu)(NMe2)⁺ is a mixture of spins (⟨S²⟩ is 0.39, against 0.00 for a pure singlet), and no energy is corrected for that.", "ωB97M-V": 11.91, "PBE0-D3(BJ)": 11.81, "r²SCAN-D4": 11.79, "B2GP-PLYP-D3(BJ)": 12.05}, {"member": "e⁻ + W(NtBu)2(NMe2)2 → W(NtBu)(NMe2)2⁺ + NtBu + 2 e⁻", "ωB97M-V": 11.04, "PBE0-D3(BJ)": 10.93, "r²SCAN-D4": 10.86, "B2GP-PLYP-D3(BJ)": 11.31}], "agreement": {"margin": 0.05, "all methods": {"on_each_member's_sign": {"agree": 3, "disagree": 0}, "on_each_pair's_order": {"agree": 2, "disagree": 1}}, "PBE0-D3(BJ) against ωB97M-V": {"on_each_member's_sign": {"agree": 3, "disagree": 0}, "on_each_pair's_order": {"agree": 2, "disagree": 0, "too_close_to_tell": 1}, "mean_difference": -0.153, "mean_absolute_difference_as_percent_of_the_mean_size": 1.3, "mean_absolute_difference_in_changes_between_members_as_percent_of_their_mean_size": 16.9}, "r²SCAN-D4 against ωB97M-V": {"on_each_member's_sign": {"agree": 3, "disagree": 0}, "on_each_pair's_order": {"agree": 2, "disagree": 0, "too_close_to_tell": 1}, "mean_difference": -0.163, "mean_absolute_difference_as_percent_of_the_mean_size": 1.4, "mean_absolute_difference_in_changes_between_members_as_percent_of_their_mean_size": 7.9}, "B2GP-PLYP-D3(BJ) against ωB97M-V": {"on_each_member's_sign": {"agree": 3, "disagree": 0}, "on_each_pair's_order": {"agree": 2, "disagree": 0, "too_close_to_tell": 1}, "mean_difference": 0.267, "mean_absolute_difference_as_percent_of_the_mean_size": 2.3, "mean_absolute_difference_in_changes_between_members_as_percent_of_their_mean_size": 28.1}}}, {"quantity": "the threshold at 0 K of dissociative attachment, with the electron on what remains, in eV", "methods_and_checks": ["A threshold is the least energy that an electron has to bring for the parts at rest, with no barrier or resonance calculated, and a negative one means that the step gives out energy. Single points in PySCF, in a triple-zeta basis with diffuse functions (quadruple zeta for CCSD(T)), on ωB97X-D3(BJ) structures, with a shared spin–orbit shift and, unless the value is vertical, zero-point energy. A member may never have been made. Each ion has the lowest form that any start reached. Other isomers weren't searched for, and may lie lower. Thresholds of attachment aren't checked against measurements."], "members": [{"member": "e⁻ + W(NtBu)2 → W(NtBu)⁻ + NtBu", "note": "In ωB97M-V, W(NtBu)2 is a mixture of spins (⟨S²⟩ is 0.27, against 0.00 for a pure singlet), and no energy is corrected for that.", "ωB97M-V": 4.62, "PBE0-D3(BJ)": 4.72, "r²SCAN-D4": 4.8, "B2GP-PLYP-D3(BJ)": 5.26}, {"member": "e⁻ + W(NtBu)2(NMe2) → W(NtBu)(NMe2)⁻ + NtBu", "note": "The methods disagree on the spin of W(NtBu)(NMe2)⁻: the singlet is lower in r²SCAN-D4, by up to 0.05 eV. The relaxed W(NtBu)(NMe2)⁻ is taken as the triplet in every method.", "ωB97M-V": 4.57, "PBE0-D3(BJ)": 4.77, "r²SCAN-D4": 4.94, "B2GP-PLYP-D3(BJ)": 5.12}, {"member": "e⁻ + W(NtBu)2(NMe2)2 → W(NtBu)(NMe2)2⁻ + NtBu", "ωB97M-V": 5.02, "PBE0-D3(BJ)": 5.16, "r²SCAN-D4": 5.16, "B2GP-PLYP-D3(BJ)": 5.61}], "agreement": {"margin": 0.05, "all methods": {"on_each_member's_sign": {"agree": 3, "disagree": 0}, "on_each_pair's_order": {"agree": 2, "disagree": 1}}, "PBE0-D3(BJ) against ωB97M-V": {"on_each_member's_sign": {"agree": 3, "disagree": 0}, "on_each_pair's_order": {"agree": 2, "disagree": 0, "too_close_to_tell": 1}, "mean_difference": 0.147, "mean_absolute_difference_as_percent_of_the_mean_size": 3.1, "mean_absolute_difference_in_changes_between_members_as_percent_of_their_mean_size": 22.2}, "r²SCAN-D4 against ωB97M-V": {"on_each_member's_sign": {"agree": 3, "disagree": 0}, "on_each_pair's_order": {"agree": 2, "disagree": 0, "too_close_to_tell": 1}, "mean_difference": 0.23, "mean_absolute_difference_as_percent_of_the_mean_size": 4.9, "mean_absolute_difference_in_changes_between_members_as_percent_of_their_mean_size": 51.1}, "B2GP-PLYP-D3(BJ) against ωB97M-V": {"on_each_member's_sign": {"agree": 3, "disagree": 0}, "on_each_pair's_order": {"agree": 2, "disagree": 0, "too_close_to_tell": 1}, "mean_difference": 0.593, "mean_absolute_difference_as_percent_of_the_mean_size": 12.5, "mean_absolute_difference_in_changes_between_members_as_percent_of_their_mean_size": 20.0}}}]}